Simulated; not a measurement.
{"formula": "ScAuSi", "space_group": "P-6m2", "property": "band gap", "method": {"name": "HSE06, without phonons or spin–orbit coupling, but for the values that name the coupling", "program": "dft", "known_error": "In our tests HSE06 closed several narrow gaps, of up to 0.3 eV, and an optical one of 0.75 eV. A zero can also be false where the real crystal has a lower symmetry."}, "structure": {"cell": {"a": 4.222, "c": 6.87}, "sites": [["Sc", "1a", 0, 0, 0], ["Sc", "1b", 0, 0, 0.5], ["Au", "2h", "1/3", "2/3", 0.2146], ["Si", "2i", "2/3", "1/3", 0.296]], "relaxed_in": "r²SCAN", "starting_structure": "a measured one from the Crystallography Open Database"}, "values": {"band_gap_eV": 0.0, "band_gap_with_spin_orbit_eV": 0.0}, "ground_state": {"method": "r²SCAN", "program": "dft", "energy_above_hull_meV_per_atom": 0, "band_gap_eV": 0.0, "band_gap_with_spin_orbit_eV": 0.0, "magnetic_order": "none"}, "notes_on_the_results": {"notes": ["The valence and conduction bands overlap, by at least 0.57 eV.", "When HSE06 is made self-consistent with spin–orbit coupling, any gap is still under 0.05 eV.", "The remaining notes are on the crystal's structure and ground state.", "Spin–orbit coupling takes the ground state's density of states at the Fermi level from 0.12 to 0.15 per eV per atom."]}, "run_times": {"this_property": ["HSE06 single point with band energies (6 atoms, 196 k-points, bands at 5 k-points): 30 s on 16 vCPUs (AMD EPYC).", "HSE06+SOC single point with band energies (6 atoms, 196 k-points, bands at 3 k-points): 2.0 min on 16 vCPUs (AMD EPYC).", "Together these used 40 vCPU-minutes."]}}